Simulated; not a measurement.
{"film": "amorphous In–Ga–Zn oxide (In:Ga:Zn = 10:1:1)", "defect": "one H in an oxygen vacancy", "method": "Plane-wave PAW DFT in VASP 6.6.1, with the potentials In_d, Ga_d_GW, Zn, O and H, at 450 eV, in a periodic amorphous cell of about 72 metal atoms, made self-consistent at the one k-point (¼, ¼, ¼). Each run begins with a rough one in PBEsol, which in a charged cell gives a BRMIX warning, as it starts from neutral atoms. Every run is a single point at a structure that r²SCAN relaxed in our DFT code, in a cell that a learned potential had quenched. A defect's structure is a minimum from a search about one site. It needn't be the lowest there, nor its charge the stable one. The cell has one defect for about 100 O, and a uniform background cancels any charge. Its O are matched to the perfect film's by the least movement, which also names any vacant site, and a distance from the defect is from the nearest of that site and its H. r²SCAN and LAK are meta-GGAs, and HSE06 is a screened hybrid. A quadrupole coupling, as NMR sees it, is C_Q = eQV_zz/h, where V_zz is the largest principal value in size of the electric field gradient at the nucleus, with the atoms at rest and no spin. η is that tensor's asymmetry, from 0 to 1, and near 1 the sign of C_Q means little. Q is 2.85783 for ²H, −25.58 for ¹⁷O, 772 for ¹¹⁵In, 107 for ⁷¹Ga and 122 for ⁶⁷Zn, in mb (Pyykkö, Mol. Phys. 116, 1328, 2018), the last good to 8%. The cores are frozen, so their polarisation is left out. The atoms described are any H, any hydroxyl's O, the nearest metal to any H on metal and, where electrons are trapped, the nearby metal or pair of metals whose spheres gain most s electrons in r²SCAN. Beside an H, those must also match the metals that hold the electrons in our DFT code. If that leaves no O or no metal, the most changed one is added, which is that within 4 Å whose 1s level the defect moves most, up or down. In, Ga and Zn count as bonded to O within 2.65, 2.35 and 2.5 Å, and to H within 2.45, 2.2 and 2.25, and H to O within 1.3.", "film's_making": "The film is modelled by 7 cubic, periodic and stoichiometric cells of 177 atoms, with no surface and no hydrogen of their own. A learned potential cooled each from a melt, at 30 K/ps from 1,900 to 700 K, at no pressure. Most compositions were cooled more slowly, but those like this one then tend to crystallise. 1 more of this film's cells was dropped for beginning to crystallise. r²SCAN relaxed the cells to zero pressure, though a cube keeps a shear stress of about 1 GPa, and aged them: it put a vacancy (neutral, and +2) or a proton at each O, or a hydride beside each metal atom, relaxed, undid that and relaxed again, and kept any form that was over 0.04 eV lower with no O–O or metal–metal bond. A wider search can still find lower ones. A sputtered or ALD film isn't made so, and its structure may differ.", "known_errors": "Against PySCF's r²SCAN with all electrons in 11 small molecules, the gradients at In, Ga and Zn were on average 10 to 12% too small with the usual potentials, and 2 to 4% with semicore ones, which free the next s and p shells. With either they were about 4% too small at O, and 3% too large at H. In four cells of amorphous InGaZnO₄, semicore potentials raised In's by 10%, Ga's by 9% and Zn's by 4%. No value here is corrected for that. In five defects' cells with the usual potentials, a cutoff of 600 eV or four k-points moved an element's in r²SCAN by under 1% on average. No larger cell was tried, and no second code has repeated a film.", "lab_check": "Against seven measured couplings of Zn, Ga and O in crystalline oxides and hydroxides, r²SCAN's median miss was 20%, which misses our bar of 15%, LAK's 20% and HSE06's 18%. r²SCAN's were 20 to 26% too small at three Ga, 43% at the one Zn, and up to 17% too large at three O. With semicore potentials, which we tried afterwards, its median miss was 18%. We found none at In or H, or in a film.", "series": "Quadrupole couplings: single H atoms in oxygen vacancies in amorphous In–Ga–Zn oxide (In:Ga:Zn = 10:1:1)", "cell": {"name": "cell 3, site 87", "atoms_with_no_defect": "In60 Ga6 Zn6 O105", "side_Å": 13.24, "film's_density_g/cm³": 6.57}, "charge": "+1", "hydrogen_is": "H on metal", "metals_about_the_vacant_site_in_the_perfect_film": "In4", "atoms_within_4_Å_of_the_defect_or_described_below,_by_their_numbers_in_this_cell,_xyz_in_Å": "the vacant site: -0.42 0.07 -0.11; H 176: 0.00 0.00 0.00; In 15: 0.79 0.14 -1.67; In 46: 0.58 0.37 1.96; O 160: -0.27 2.20 1.29; In 24: -1.47 2.44 -0.51; In 33: -2.38 -1.20 -1.51; O 150: 1.79 -1.47 1.50; O 121: -0.79 -0.64 -2.82; O 87: 1.25 -2.11 -1.40; O 174: -2.67 0.88 -1.66; O 103: -0.22 1.97 -2.32; O 131: 2.47 1.26 1.32; O 104: -3.26 -1.09 0.37; Ga 64: 1.23 -2.84 0.31; O 147: -0.77 -0.75 3.17; O 99: 2.79 -0.04 -1.91; Zn 68: 1.38 3.14 0.61; O 138: -2.95 2.24 1.22; O 86: -0.40 -3.55 0.72; In 54: 3.59 -0.32 0.57; Ga 62: -1.68 1.05 -3.41; O 163: 2.30 2.86 -1.06; O 137: -1.75 -3.19 -1.89", "nuclei": [{"nucleus": "²H of atom 176", "is": "an H on metal", "neighbours_(and_how_many_O_each_metal_has)": "In at 1.85 Å (4 O), In at 2.08 Å (5 O); nearest O at 2.56 and 2.76 Å", "C_Q_MHz": {"r²SCAN": 0.051, "LAK": 0.053, "HSE06": 0.053}, "η": {"r²SCAN": 0.18, "LAK": 0.17, "HSE06": 0.19}}, {"nucleus": "¹⁷O of atom 160", "is": "the most changed O within 4 Å", "neighbours_(and_how_many_O_each_metal_has)": "Zn at 2.01 Å (5 O), In at 2.12 Å (5 O), In at 2.19 Å (6 O), In at 2.24 Å (6 O)", "from_the_defect_Å": 2.55, "in_the_perfect_film": "Zn at 1.98 Å (5 O), In at 2.13 Å (6 O), In at 2.15 Å (6 O), In at 2.22 Å (7 O)", "moved_from_there_Å": 0.18, "in_the_perfect_film_in_r²SCAN": {"C_Q_MHz": -1.22, "η": 0.96}, "C_Q_MHz": {"r²SCAN": -1.37, "LAK": -1.21, "HSE06": -1.54}, "η": {"r²SCAN": 0.44, "LAK": 0.41, "HSE06": 0.54}}, {"nucleus": "¹¹⁵In of atom 15", "is": "the nearest metal to an H on metal", "neighbours": "O at 2.03, 2.10, 2.19 and 2.31 Å; H at 1.85 Å; nearest metal Ga at 3.16 Å", "from_the_defect_Å": 1.85, "in_the_perfect_film": "O at 2.02, 2.11, 2.11, 2.18 and 2.37 Å; nearest metal Ga at 3.14 Å", "moved_from_there_Å": 0.14, "in_the_perfect_film_in_r²SCAN": {"C_Q_MHz": -335, "η": 0.15}, "C_Q_MHz": {"r²SCAN": -273, "LAK": -269, "HSE06": -287}, "η": {"r²SCAN": 0.37, "LAK": 0.39, "HSE06": 0.37}}], "other_atoms_within_4_Å": {"columns": "the atom (and its neighbours), its distance from the defect in Å, C_Q in MHz in the perfect film in r²SCAN, the same here in r²SCAN, LAK and HSE06, and η here in r²SCAN", "rows": ["In 46 (5 O and 1 H, was 6 O) 2.08 83 -90 -90 -97 0.20", "In 24 (6 O, was 7 O) 2.63 -119 -155 -155 -162 0.77", "In 33 (5 O) 2.73 291 365 361 383 0.08", "O 150 (In3Ga) 2.76 -2.19 2.14 -2.02 2.23 0.95", "O 121 (In3Ga) 2.83 2.51 2.92 2.80 3.01 0.17", "O 87 (In3Ga) 2.83 -3.01 -2.91 -2.84 -2.95 0.73", "O 174 (In3Ga) 2.86 0.89 1.24 1.14 1.33 0.67", "O 103 (In3Ga) 2.92 0.57 0.56 -0.59 0.55 0.98", "O 131 (In3Zn) 3.07 4.00 3.63 3.44 3.79 0.62", "O 104 (In4) 3.11 2.70 3.41 3.11 3.62 0.85", "Ga 64 (4 O) 3.11 8.4 -10.0 -10.1 -10.5 0.95", "O 147 (In3) 3.34 4.84 4.78 4.47 5.03 0.60", "O 99 (In4) 3.38 3.34 3.28 3.15 3.38 0.73", "Zn 68 (5 O) 3.48 17.3 15.5 15.9 16.1 0.64", "O 138 (In4) 3.59 2.23 2.33 2.20 2.43 0.71", "O 86 (In2Ga) 3.64 4.52 4.44 4.10 4.70 0.48", "In 54 (6 O) 3.65 -258 -252 -252 -267 0.99", "Ga 62 (6 O) 3.67 -11.2 13.0 13.0 13.3 0.95", "O 163 (In2Zn) 3.82 3.61 4.06 3.70 4.35 0.86", "O 137 (In4) 3.94 3.73 2.41 2.28 2.48 0.84"]}, "run_times": ["r²SCAN ground state, with core levels and field gradients, in VASP, 2 runs (177 atoms): 678 to 698 s each on 16 vCPUs (AMD EPYC).", "LAK ground state, with core levels and field gradients, in VASP (177 atoms): 1,013 s on 16 vCPUs (Intel Xeon).", "HSE06 ground state, with core levels and field gradients, in VASP (177 atoms): 3,483 s on 16 vCPUs (AMD EPYC)."]}